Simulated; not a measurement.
{"formula": "Ca2InGa", "space_group": "P4/mmm", "property": "Bader charges", "method": {"name": "r²SCAN, with Bader's analysis of the density", "program": "our DFT code", "known_error": "In our tests on over 100 crystals, our DFT code's and VASP's mean charges of an element differed by 0.01 e in the median, and by about 0.3 e at most, in perchlorates, where our DFT code's match a calculation with all the electrons."}, "notes": ["A Bader charge is not an oxidation state: in a salt it's usually smaller, and in an alloy it also counts how the atoms share the space.", "Our own script averages the atoms' charges, and gives any maximum of the density on a bond between two like atoms of a non-metal or metalloid to those atoms.", "Electrons between the atoms, as in an electride, count as an atom's unless the density has a maximum there."], "structure": {"cell": {"a": 5.303, "c": 3.756}, "sites": [["Ca", "2e", 0, 0.5, 0.5], ["In", "1a", 0, 0, 0], ["Ga", "1c", 0.5, 0.5, 0]], "relaxed_in": "r²SCAN", "starting_structure": "a calculated one from the Alexandria database"}, "values": {"mean_charges_e": {"Ca": 1.31, "In": -1.32, "Ga": -1.29}, "mean_basin_volumes_Å3": {"Ca": 15.2, "In": 39.2, "Ga": 35.9}}, "ground_state": {"method": "r²SCAN", "program": "our DFT code", "energy_above_hull_meV_per_atom": 49, "magnetic_order": "none"}, "run_times": {"this_property": ["Our DFT code, r²SCAN single point with Bader charges (4 atoms, 1,944 k-points): 15 s on 4 vCPUs (AMD EPYC)."]}}